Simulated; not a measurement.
{"step": "SiN* → N* + Si*", "face": "δ-Ni₂Si(100)", "about": "Part of a survey of atoms and small clusters of C, B, Si and P, some with N or O, which a precursor or co-reactant might leave in the thermal atomic layer deposition of Ni2Si on itself. The slab was cut from the crystal at rev-vdW-DF2's lattice (a = 5.016, b = 3.715, c = 7.040 Å), and is 6.9 Å thick, with its lowest 44% of atoms held and Ni outermost. In rev-vdW-DF2 it had the lowest surface energy, by only 1 to 3%, of 57 endings of 9 low-index faces that aren't polar, each in its smallest cell, at chemical potentials midway between those of the film's equilibria with its two neighbouring solids. In rev-vdW-DF2's tests of this slab with Cl, CO and an adatom, a finer k-mesh than the energies' moved an energy of adsorption by up to 0.007 eV (0.5%), a wider cell (where the site was the same) by 0.009 eV (0.7%), and more held layers by 0.07 eV (5.0%), where the percentages are of those energies' mean size. The film is taken to be this form of the crystal, though it may grow in another, or be amorphous.", "method": "Plane-wave PAW DFT in our DFT code. rev-vdW-DF2 made the structures and vibrations, from starts that learned potentials proposed, and r²SCAN+rVV10, optB88-vdW and RPBE are single points on those structures. optB88-vdW is close kin to rev-vdW-DF2, so their agreement shows little, and RPBE has no dispersion, so it binds large fragments too weakly. A star marks what is adsorbed. Each fragment is alone in its cell on a clean face, where a film that grows is crowded and rough. Energies are electronic, with no zero-point energy unless they say so. The slab is Ni48Si24, with its lowest 32 atoms held, in a cell of 1.05 nm² by 20 Å, with a dipole correction. Its k-mesh is 2×2 shifted for structures and 3×3 for energies, which are extrapolated from a Gaussian smearing of 0.2 eV. Each energy had a search for lower electronic states. rev-vdW-DF2's also tested for a magnet, and the other methods have spin only where it found one. Wavenumbers are with the slab held still, so by the reduced mass the stretch of a bond to one of its atoms is too low, by up to about half where that atom is much the lighter. Reactants and products are each at their lowest found, and apart, from runs that aren't among those timed here. Atoms count as bonded within 1.22 times the sum of their covalent radii plus 0.1 Å, and hollows of different stacking aren't told apart.", "search": "The learned potential PET-MAD began 18 scans and 40 guesses with the bonds half made, and refined the lowest, which it also tried at 24 other places. Another learned potential climbed from 32 copies of the lowest tops. DFT tried 3 of the lowest paths, and a lower one may exist. Moves between sites and conformers are taken to be faster than the step. One calculator jumped between all these structures, which is the likely cause of any warning on its trajectory's energy.", "known_errors": ["Against 15 barriers of small molecules on Ru, Rh, Ir and NiAl, derived from measurements (three are those of functionals that match molecular beams, one of them RPBE), the mean absolute error was 0.41 eV (46% of the mean size) in rev-vdW-DF2, 0.50 (55%) in r²SCAN+rVV10, 0.35 (39%) in optB88-vdW and 0.16 (18%) in RPBE. On average rev-vdW-DF2 put the 7 from the gas 0.56 eV (77%) too low, the 5 splittings on the surface 0.29 eV (31%) too low and the 3 recombinations 0.28 eV (22%) too high. In rev-vdW-DF2, 29 differences between them of over 0.2 eV (0.87 on average) were 58% off, and 86% had the right sign. So rev-vdW-DF2 missed our pass mark (0.2 eV and 25%, with differences under 50% off and 85% right in sign). RPBE met it. Trends between faces are barely tested. No measured case had a halogen, a precursor or a large ligand, or was on Mo or a silicide.", "No measured case had B, Si, P, a bare cluster or a C–C scission, and the error in an energy of formation grows with each atom.", "A random 162 steps were searched again on PET-MAD alone, about three times as hard and from another seed. In rev-vdW-DF2 its top was over 0.1 eV lower (about 14% of a typical barrier) in 24, and that much higher in 11. Only 10 of the lower ones were converged saddles that lead to the products, and those were at most 0.5 eV lower.", "As a test of the program alone, VASP made r²SCAN+rVV10 single points on the same structures for 1099 steps of smaller fragments without spin. Its barriers differed from our DFT code's by a mean 0.004 eV (0.6% of their mean size), and by at most 0.03."], "outcome": "The top is a saddle that was converged on DFT's forces, with a negative curvature along its mode. DFT relaxations from its two sides gave the structures before and after it. Those could stop at 0.05 eV/Å, so either may be a shelf and no true minimum.", "top_above_the_reactants_eV": {"rev-vdW-DF2": 0.95, "r²SCAN+rVV10": 1.04, "optB88-vdW": 1.03, "RPBE": 0.96, "range": "0.09 eV, 9% of their mean size (0.09 eV without RPBE)"}, "reaction_energy_eV": {"rev-vdW-DF2": 0.38, "r²SCAN+rVV10": 0.45, "optB88-vdW": 0.43, "RPBE": 0.23, "range": "0.22 eV, 59% of their mean size (0.07 eV without RPBE)", "signs": "agree"}, "rates": {"about": "By transition-state theory, at kT/h over the highest in free energy of the top and the two sides, with no tunnelling, diffusion or count of equivalent paths. Where two fragments meet, a constant is per site, and is to be multiplied by both coverages. The adsorbate's atoms vibrate harmonically on a rigid slab, with imaginary modes and those under 50 cm⁻¹ raised to that, which understates the entropy of what is loosely bound.", "°C": [200, 300, 400], "forward": {"rev-vdW-DF2_zero_point_change_to_the_top_eV": -0.03, "rev-vdW-DF2_prefactor_over_the_top_at_300_°C_per_s": "4.0e+12", "log10_rate_constant_per_s": {"rev-vdW-DF2": [2.8, 4.6, 5.8], "r²SCAN+rVV10": [1.9, 3.8, 5.1], "optB88-vdW": [2.0, 3.8, 5.2], "RPBE": [2.7, 4.4, 5.7], "range": [0.9, 0.8, 0.7], "range_without_RPBE": [0.9, 0.8, 0.7]}}, "backward": {"rev-vdW-DF2_zero_point_change_to_the_top_eV": -0.02, "rev-vdW-DF2_prefactor_over_the_top_at_300_°C_per_s": "5.6e+12", "log10_rate_constant_per_s": {"rev-vdW-DF2": [6.9, 7.9, 8.7], "r²SCAN+rVV10": [6.7, 7.8, 8.5], "optB88-vdW": [6.6, 7.7, 8.4], "RPBE": [5.1, 6.5, 7.5], "range": [1.8, 1.4, 1.2], "range_without_RPBE": [0.3, 0.2, 0.3]}}}, "in_rev-vdW-DF2": {"apart": {"SiN*": "N to 2 Ni and 1 Si; Si to 3 Ni and 1 Si", "N*": "N to 3 Ni and 1 Si", "Si*": "Si to 4 Ni and 1 Si"}, "along_the_path": {"before": {"eV_against_the_top_on_the_structures_mesh": -0.3, "parting_N1–Si2_Å": 1.8, "bonded": "N to 2 Ni and 1 Si; Si to 2 Ni and 1 Si"}, "top": {"eV_against_the_top_on_the_structures_mesh": 0.0, "parting_N1–Si2_Å": 2.44, "bonded": "N to 3 Ni and 1 Si; Si to 3 Ni and 1 Si"}, "after": {"eV_against_the_top_on_the_structures_mesh": -0.24, "parting_N1–Si2_Å": 3.46, "bonded": "N to 3 Ni and 1 Si; Si to 4 Ni and 3 Si"}}, "at_the_top": {"bonds_to_the_slab_Å": {"N1–Si(s)": [1.81], "N1–Ni(s)": [1.87, 1.87, 2.09], "Si2–Ni(s)": [2.31, 2.31, 2.81], "Si2–Si(s)": [2.52]}, "bader_charge_e": -0.96, "bader_charges_e": {"N1": -1.43, "Si2": 0.47}, "work_function_eV": {"clean": 4.95, "with_it": 4.98}, "d_band_centre_of_the_bonded_atoms_when_clean_eV": -1.59, "largest_move_of_a_slab_atom_Å": 0.68, "wavenumbers_cm-1": "123i 227 234 268 467 542", "structure_Å": "N1 0.00 0.00 0.24; Si2 1.64 1.73 0.78; Ni(s) -1.01 -1.06 -1.25; Si(s) 0.66 0.69 -1.30; Ni(s) -1.60 0.95 0.05; Ni(s) 1.03 -1.54 0.05; Ni(s) 2.22 2.34 -1.90; Ni(s) 2.86 0.30 -0.56; Ni(s) 0.14 2.87 -0.56"}}, "notes_on_the_results": {"doubts": ["Si* moves an atom of the slab by 0.76 Å, so it doesn't simply lie on the face as that was cut."]}, "run_times": ["a search for a fragment's poses with the learned potential PET-MAD (74 atoms): 134 s on 16 vCPUs (Intel Xeon).", "a search for a step's saddles with the learned potential PET-MAD (74 atoms): 646 s on 16 vCPUs (AMD EPYC).", "rev-vdW-DF2 search for a saddle and its ends in our DFT code, with the learned potential PET-MAD choosing the steps (74 atoms): 494 s on 16 vCPUs (AMD EPYC).", "rev-vdW-DF2 relaxation of a slab in our DFT code (72 atoms): 23 s on 16 vCPUs (AMD EPYC).", "rev-vdW-DF2 single point on a slab in our DFT code, with a search for lower electronic states, 3 runs (72 to 74 atoms): 23 to 832 s each on 16 vCPUs (AMD EPYC, Intel Xeon).", "r²SCAN+rVV10 single point on a slab in our DFT code, with a search for lower electronic states, 2 runs (72 to 74 atoms): 119 to 146 s each on 16 vCPUs (AMD EPYC, Intel Xeon).", "optB88-vdW single point on a slab in our DFT code, with a search for lower electronic states, 2 runs (72 to 74 atoms): 31 to 45 s each on 16 vCPUs (AMD EPYC).", "RPBE single point on a slab in our DFT code, with a search for lower electronic states, 2 runs (72 to 74 atoms): 31 to 36 s each on 16 vCPUs (AMD EPYC).", "searches for saddles and their ends with a learned potential, and not DFT (74 atoms): 22 s on one shared H100.", "rev-vdW-DF2 force constants of an adsorbate by finite differences in our DFT code (74 atoms): 114 s on 16 vCPUs (AMD EPYC)."]}